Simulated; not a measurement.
{"formula": "WPd12Sn3", "space_group": "P4/mmm", "property": "relaxed structure and formation energy", "method": {"name": "r²SCAN", "program": "dft", "known_error": "On alloys and other crystals with few anions or none in our tests, it missed measured formation enthalpies by 0.05 eV per atom and volumes by 1.5% on average. Its competing phases and elements may have used any of our builds. Put on one zero, their energies agreed within 0.13 meV per atom in nine of ten, but about one magnetic run in fifty ended in another state."}, "notes": ["A learned potential took the relaxation's first steps, and DFT finished it. No distortion of lower symmetry was looked for, except any that an order of spins or orbitals brings, so the crystal may be unstable against one.", "The values with spin–orbit coupling rest on a further run, with no atom moved and the spins started along c. All the others leave it out.", "The hull is built from a list of measured and predicted phases of these elements, in the same method. Most of those were relaxed by a learned potential and then loosely by DFT, which in a few left the potential's cell as it was.", "In our tests the cohesive energies of 22 transition metals missed by 0.4 eV per atom on average, and a compound carries its elements' errors in proportion.", "The states at the Fermi level are averaged over about 0.1 eV.", "A label such as Pd1 counts that element's sites, in the structure's order.", "The formation energy is relative to bcc W, fcc Pd (ferromagnetic in r²SCAN, unlike the real metal; the moments lower that metal by about 10 meV per Pd atom) and grey Sn.", "Our list of phases has no other structure of this formula, so none was compared.", "r²SCAN puts grey tin, the reference for Sn, about 0.1 eV per atom too far below white tin, the metal (against the real difference in Mehl et al., arXiv:2010.07168). So a metal's formation energy can be about 0.1 eV too high for each Sn atom, as our fit to measured intermetallics also finds, with a wide scatter. That changes its energy above the hull only where elemental Sn is a competing phase.", "The magnetic orders were compared without spin–orbit coupling, which is strong on W, and can change which is lowest.", "r²SCAN can give a metal moments that are too large, or that the real one lacks, and can choose the wrong order."], "caution": "Some of these results are doubtful; see the notes after them.", "structure": {"cell": {"a": 3.97, "c": 15.981}, "sites": [["W", "1a", 0, 0, 0], ["Pd", "1c", 0.5, 0.5, 0], ["Pd", "1d", 0.5, 0.5, 0.5], ["Pd", "2h", 0.5, 0.5, 0.2443], ["Pd", "4i", 0, 0.5, 0.1168], ["Pd", "4i", 0, 0.5, 0.3734], ["Sn", "1b", 0, 0, 0.5], ["Sn", "2g", 0, 0, 0.2513]], "relaxed_in": "r²SCAN", "before_relaxation": {"source": "a calculated one from the Alexandria database", "space_group": "P4/mmm", "cell": {"a": 4.009, "c": 16.107}, "sites": [["W", "1a", 0, 0, 0], ["Pd", "1c", 0.5, 0.5, 0], ["Pd", "1d", 0.5, 0.5, 0.5], ["Pd", "2h", 0.5, 0.5, 0.2445], ["Pd", "4i", 0, 0.5, 0.1168], ["Pd", "4i", 0, 0.5, 0.3735], ["Sn", "1b", 0, 0, 0.5], ["Sn", "2g", 0, 0, 0.2511]]}}, "values": {"formation_energy_eV_per_atom": -0.354, "energy_above_hull_meV_per_atom": 43, "cohesive_energy_eV_per_atom": 4.54, "band_gap_eV": 0.0, "states_at_fermi_level_per_eV_per_atom": 0.33, "unenhanced_sommerfeld_coefficient_mJ_per_K2_per_mol_of_atoms": 0.78, "density_g_per_cm3": 11.98, "volume_Å3_per_atom": 15.74, "magnetic_order": "ferromagnetic", "kind_of_order_is_decided_in_this_method": false, "net_moment_μB_per_formula_unit": 0.89, "formation_energy_with_spin_orbit_eV_per_atom": -0.349, "band_gap_with_spin_orbit_eV": 0.0, "states_at_fermi_level_with_spin_orbit_per_eV_per_atom": 0.39, "dimensions_of_bonding": 3, "is_polar": false, "nearest_neighbours_Å": {"Pd–Pd": 2.73, "W–Pd": 2.73, "Pd–Sn": 2.78}, "neighbours": {"W": "12 Pd (8 at 2.73 and 4 at 2.81 Å) [cuboctahedron]", "Pd1": "8 Pd at 2.73 Å and 4 W at 2.81 Å [cuboctahedron]", "Pd2, Pd3 and Pd5": "4 Sn at 2.78 to 2.83 Å and 8 Pd at 2.81 to 2.86 Å [cuboctahedron]", "Pd4": "2 W at 2.73 Å, 8 Pd (2 at 2.73, 4 at 2.81 and 2 at 2.84 Å) and 2 Sn at 2.93 Å [cuboctahedron]", "Sn1 and Sn2": "12 Pd at 2.78 to 2.93 Å [cuboctahedron]"}, "shortest_distances_of_other_pairs_Å": {"W–W": 3.97, "Sn–Sn": 3.97}, "lowest_mixture_of_other_formulas": [{"formula": "Pd3Sn", "space_group": "Pm-3m", "share_of_atoms": 0.75, "formation_energy_eV_per_atom": -0.5, "structure_is_from": "the Materials Project"}, {"formula": "WPd8", "space_group": "I4/mmm", "share_of_atoms": 0.211, "formation_energy_eV_per_atom": -0.107, "structure_is_from": "Alexandria"}, {"formula": "W", "share_of_atoms": 0.039}], "energy_above_that_mixture_meV_per_atom": 43}, "notes_on_the_results": {"notes": ["The magnetic order is undecided, since the lowest states are too close to rank with confidence."]}, "run_times": {"relaxation_and_ground_state": ["The learned potential PET-MAD, first guess at the structure, which DFT may not use (16 atoms): 10 s on 4 vCPUs (AMD EPYC).", "r²SCAN single point, 2 runs (16 atoms): 23 s (243 k-points, light settings) and 33 s (32 k-points, spin-polarised) on 4 vCPUs (Intel Xeon).", "r²SCAN single point, 12 runs (spin-polarised): from 11 s (16 atoms, 200 k-points, light settings) to 4.4 min (64 atoms, 108 k-points, light settings) on 16 vCPUs (Intel Xeon), summing to 12 min.", "r²SCAN relaxation (16 atoms, 196 k-points, spin-polarised, 5 steps): 15 s on 16 vCPUs (AMD EPYC).", "r²SCAN single point, 2 runs (32 atoms, 128 k-points, spin-polarised, light settings): 2.9 to 3.9 min each on 16 vCPUs (Intel Xeon).", "r²SCAN single point with band energies (16 atoms, 1,152 k-points, bands at 111 k-points, spin-polarised): 3.0 min on 16 vCPUs (Intel Xeon).", "r²SCAN single point with density of states (16 atoms, 98 k-points, 784-point k-mesh for the density of states, spin-polarised): 17 s on 16 vCPUs (AMD EPYC).", "r²SCAN+SOC single point with density of states (16 atoms, 98 k-points, 784-point k-mesh for the density of states): 53 s on 16 vCPUs (AMD EPYC).", "Together these used 6.2 vCPU-hours."]}}